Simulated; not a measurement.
{"formula": "CsRb2UCl6", "space_group": "P2_1/c", "property": "effective masses", "method": {"name": "r²SCAN+U without spin–orbit coupling or phonons, as the bare bands' conductivity masses, averaged over each edge's carriers at 300 K", "program": "The DFT code and BoltzTraP2 26.3.1"}, "notes": ["A carrier's mass is the harmonic mean over directions.", "The distance to the next band is the least at one k-point, among the states within 0.1 eV of the edge.", "A density-of-states mass is that of one band with both spins which would hold as many carriers.", "The moments are held in their order, which a real crystal may have lost at 300 K. Another order, even of nearly the same energy, can halve or double a heavy mass.", "Values are capped at 50 mₑ. A heavier mass is only rough, and the interpolation's noise can make it far too light.", "These masses can depend strongly on the U, and with the same U two codes differed by a quarter in one of our tests. Real carriers in such a crystal may hop as small polarons, which are left out.", "In reality an actinide's 5f bands are much changed by spin–orbit coupling and by correlation, which are left out, so the figures for any edge that is made of them are only a rough guide.", "The remaining notes are on the crystal's structure and ground state.", "The ground state's moments on uranium are the spins alone, without the orbital moments that spin–orbit coupling brings. The real moments on uranium, and their order, may be quite different, or they may vanish.", "In our tests on UO₂, CeO₂ and CeF₃, the gap in r²SCAN+U was about 1 to 3 eV too narrow (against the measured gaps in Chen and Kaltsoyannis, J. Phys. Chem. C 126, 11426, 2022; Lukens et al., Chemical Science, 2023; and Itoh et al., Journal of Luminescence, 2009).", "With spin–orbit coupling a gap in r²SCAN+U is usually too narrow, so it needn't be nearer the real one than the gap without.", "r²SCAN+U can choose the wrong magnetic order, or give one to a crystal that really has none."], "caution": "Some of these results are doubtful; see the notes after them.", "structure": {"cell": {"a": 7.883, "b": 8.578, "c": 13.21, "beta": 122.69}, "sites": [["Cs", "2a", 0, 0, 0], ["Rb", "4e", 0.2059, 0.0668, 0.7316], ["U", "2d", 0.5, 0, 0.5], ["Cl", "4e", 0.1657, 0.1652, 0.4558], ["Cl", "4e", 0.2465, 0.7407, 0.4009], ["Cl", "4e", 0.4216, 0.0897, 0.2769]], "relaxed_in": "r²SCAN+U (U = 1 eV on uranium)", "starting_structure": "a calculated one from the Alexandria database"}, "values": {"electron_mass_mₑ": 0.53, "electron_masses_by_direction_mₑ": {"at 11° from [10−1]": 0.51, "at 21° from [101]": 0.53, "along b": 0.57}, "electron_density_of_states_mass_mₑ": 0.34, "effective_density_of_conduction_states_at_300_K_per_cm3": 5e+18, "conduction_bottom_at": "Γ", "distance_to_the_next_conduction_band_of_its_spin_eV": 0.19, "distance_to_the_conduction_bottom_of_the_other_spin_eV": 0.06, "hole_mass_mₑ": "over 50", "hole_masses_by_direction_mₑ": {"at 21° from the normal to the bc plane": "over 50", "along b": "over 50", "along [10−1]": "over 50"}, "hole_density_of_states_mass_mₑ": 32, "effective_density_of_valence_states_at_300_K_per_cm3": 4.6e+21, "valence_top_at": "Γ", "distance_to_the_next_valence_band_of_its_spin_eV": 0.0, "distance_to_the_valence_top_of_the_other_spin_eV": "over 3"}, "ground_state": {"method": "r²SCAN+U", "program": "dft", "energy_above_hull_meV_per_atom": 27, "magnetic_order": "ferromagnetic", "kind_of_order_is_decided_in_this_method": false}, "notes_on_the_results": {"notes": ["Holes, whose edge lies at Γ: 560 mₑ at 21° from the normal to the bc plane, 820 along b and 1000 along [10−1], with a harmonic mean of 760. Their density-of-states mass, that of one band with both spins which would hold as many carriers as all their valleys do, is 32.3 mₑ. Three bands of one spin meet at the edge, to within 5 meV. The other spin's edge lies about 3.34 eV lower.", "The remaining notes are on the crystal's structure and ground state.", "The magnetic order is undecided, since the lowest states are too close to rank with confidence. The spins lie 7.9 Å or more apart and hardly couple, so they would be paramagnetic at all but the lowest temperatures."], "on_the_method": {"known_error": "We have no test on magnets or on bands as narrow as its holes', whose masses depend strongly on the functional and the U, and whose real carriers often hop as small polarons."}}, "run_times": {"this_property": ["r²SCAN+U single point with band energies, 5 runs (20 atoms, 60 k-points, spin-polarised): from 74 s (bands at 26 k-points) to 12 min (bands at 320 k-points) on 16 vCPUs, summing to 22 min.", "BoltzTraP2, band interpolation and Boltzmann transport (20 atoms, 17 bands, 215 irreducible k-points): 6 s on 4 vCPUs (AMD EPYC).", "Together these used 6.0 vCPU-hours."]}}